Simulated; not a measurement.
{"material": "amorphous Nb₀.₉Ti₀.₁O₂.₄₅ on SiGe", "family": "amorphous insulators on silicon, germanium and other cubic channels", "design": {"channel": "SiGe", "host": "Nb", "guest": "Ti", "share": 0.1, "nitrogen": 0}, "what": "one periodic stack of amorphous Nb₀.₉Ti₀.₁O₂.₄₅ and SiGe(001), with two interfaces", "formula": "Nb30Ti3Ge44O97Si44", "method": "A stack is periodic, with two abrupt interfaces on SiGe(001), and has no native oxide, interlayer, hydrogen or fixed charge. The insulator has just enough extra anions to take the electrons of the faces' cut bonds. The channel is an unstrained, ordered cell of eight atoms, and not a random alloy. The insulator was melted and quenched between the faces by the learned potential PET-MAD, with every mass set to 25 u, under restraints that keep the channel whole, its back bonds free of anions, the anions apart and the film unpolarised. Then r²SCAN relaxed it for up to about eight steps at one k-point, with the channel's inner planes held, and lined up the two sides by the potentials at their atoms. The insulator's edges are medians over 6 cells of the glass alone, which PET-MAD quenched and r²SCAN relaxed. They are from PBE0 with 1/ε∞ of exact exchange, in one snapshot of PET-MAD's zero-point and 300 K vibrations. The channel's edges are HSE06's at r²SCAN's lattice, with the valence edge raised as spin–orbit coupling raises r²SCAN's. The code is our DFT code, but for the channel's lattice and spin–orbit shift and the glass's ε∞, which are VASP's.", "check_against_measurements": {"summary": "This method failed its check, against internal photoemission from one group on 12 channels and photoemission from seven groups on silicon. Between channels, a change in the insulator's conduction edge over the channel's valence edge was 0.68 eV off (root mean square), where 0.5 was allowed and predicting no change gives 0.70. A change of insulator was 0.69 eV off for electrons, against 0.64, and 0.87 for holes, against 0.92. Without silica, both were about twice as far off as predicting no change. Against internal photoemission, the conduction edges of insulators other than silica lay 0.5 eV too low on silicon, on average, and 0.5 eV too high on germanium. Barriers for holes were 0.7 eV too high on average, and Al₂O₃'s and HfO₂'s on silicon 0.9 to 2.3 eV too high. Nine of the alloy channels weren't compared, SiGe among them. The channel's gap, which the barrier for electrons subtracts, is unchecked, as are the density, the permittivity and the bonds.", "properties": {}}, "caveats": ["The potential feels no long-range field, and it sets where the ions near the interface end up, and so the interface's dipole. Melting eight pairs again in r²SCAN moved their mean barriers by up to 0.7 eV, and the standard errors leave that out.", "A stack has a gap if r²SCAN gives it over 0.3 eV at its one k-point. The others are averaged in, and the mean is unsound if they are the majority.", "By our own rule, a cell is partly crystallised if its cations' strongest Bragg peak is over half a perfect crystal's. Glassy ones have 0.15 to 0.4 of it, and some lie between.", "The hybrid's gaps of these glasses can miss those of real films by about 2 eV either way. Silica's is 9.9 eV against a measured 8.9 (Afanas'ev and Stesmans, 2000)."], "this_stack": {"electron_barrier_ev": 0.816, "hole_barrier_ev": 3.707, "r2scan_gap_at_one_k_point_ev": 0.524}, "mean_of_all_stacks": {"electron_barrier_ev": 0.386, "hole_barrier_ev": 4.137, "percent_with_a_gap": 60.0}, "partly_crystallised": false, "strongest_bragg_peak_of_the_cations": 0.383, "mean_atom_of_the_channel_faces": {"bonds_to_insulator_anions": 2.062, "bonds_to_insulator_cations": 0.062, "bonds_along_the_face": 0.0, "share_with_under_four_bonds": 0.062}, "largest_force_left_ev_angstrom": 0.399, "quench_ps": 13.8, "structure_from_learned_potential": {"lattice_angstrom": [[11.106, 0.0, 0.0], [0.0, 11.106, 0.0], [0.0, 0.0, 38.856]], "sites_fractional": [["Si", 0.0317, 0.0295, 0.3602], ["Ge", 0.2474, 0.2341, 0.3529], ["Si", 0.0323, 0.523, 0.358], ["Ge", 0.2391, 0.7308, 0.3561], ["Si", 0.5214, 0.0323, 0.3563], ["Ge", 0.7402, 0.2324, 0.3537], ["Si", 0.5633, 0.5144, 0.3715], ["Ge", 0.7242, 0.7463, 0.3589], ["Si", 0.1275, 0.3817, 0.3215], ["Ge", 0.3856, 0.1238, 0.3173], ["Si", 0.12, 0.8775, 0.3236], ["Ge", 0.3946, 0.6083, 0.3257], ["Si", 0.6161, 0.3812, 0.3238], ["Ge", 0.8899, 0.1224, 0.3216], ["Si", 0.6148, 0.8817, 0.3219], ["Ge", 0.879, 0.6271, 0.325], ["Si", 0.0064, 0.2535, 0.2862], ["Ge", 0.2462, 0.9973, 0.2859], ["Si", 0.0006, 0.7518, 0.2873], ["Ge", 0.2535, 0.5066, 0.2864], ["Si", 0.5057, 0.2564, 0.2851], ["Ge", 0.7496, 0.001, 0.2869], ["Si", 0.499, 0.7474, 0.2872], ["Ge", 0.7481, 0.502, 0.2878], ["Si", 0.1223, 0.125, 0.2501], ["Ge", 0.3778, 0.375, 0.2501], ["Si", 0.1223, 0.625, 0.2501], ["Ge", 0.3778, 0.875, 0.2501], ["Si", 0.6223, 0.125, 0.2501], ["Ge", 0.8778, 0.375, 0.2501], ["Si", 0.6223, 0.625, 0.2501], ["Ge", 0.8778, 0.875, 0.2501], ["Si", 0.0027, 0.0, 0.2144], ["Ge", 0.2472, 0.25, 0.2144], ["Si", 0.0027, 0.5, 0.2144], ["Ge", 0.2472, 0.75, 0.2144], ["Si", 0.5027, 0.0, 0.2144], ["Ge", 0.7472, 0.25, 0.2144], ["Si", 0.5027, 0.5, 0.2144], ["Ge", 0.7472, 0.75, 0.2144], ["Si", 0.1223, 0.375, 0.1786], ["Ge", 0.3778, 0.125, 0.1786], ["Si", 0.1223, 0.875, 0.1786], ["Ge", 0.3778, 0.625, 0.1786], ["Si", 0.6223, 0.375, 0.1786], ["Ge", 0.8778, 0.125, 0.1786], ["Si", 0.6223, 0.875, 0.1786], ["Ge", 0.8778, 0.625, 0.1786], ["Si", 0.0027, 0.25, 0.1429], ["Ge", 0.2472, 0.0, 0.1429], ["Si", 0.0027, 0.75, 0.1429], ["Ge", 0.2472, 0.5, 0.1429], ["Si", 0.5027, 0.25, 0.1429], ["Ge", 0.7472, 0.0, 0.1429], ["Si", 0.5027, 0.75, 0.1429], ["Ge", 0.7472, 0.5, 0.1429], ["Si", 0.1223, 0.125, 0.1072], ["Ge", 0.3778, 0.375, 0.1072], ["Si", 0.1223, 0.625, 0.1072], ["Ge", 0.3778, 0.875, 0.1072], ["Si", 0.6223, 0.125, 0.1072], ["Ge", 0.8778, 0.375, 0.1072], ["Si", 0.6223, 0.625, 0.1072], ["Ge", 0.8778, 0.875, 0.1072], ["Si", 0.003, 0.0037, 0.069], ["Ge", 0.2511, 0.2452, 0.0706], ["Si", 0.9966, 0.5057, 0.0709], ["Ge", 0.2404, 0.7524, 0.0706], ["Si", 0.5036, 0.0041, 0.0708], ["Ge", 0.7524, 0.2496, 0.0702], ["Si", 0.5035, 0.4983, 0.0747], ["Ge", 0.746, 0.7575, 0.0711], ["Si", 0.1266, 0.3821, 0.0381], ["Ge", 0.383, 0.1221, 0.0322], ["Si", 0.1149, 0.8717, 0.0321], ["Ge", 0.3958, 0.6297, 0.0387], ["Si", 0.6172, 0.3785, 0.0386], ["Ge", 0.8917, 0.1408, 0.0312], ["Si", 0.6348, 0.8956, 0.0347], ["Ge", 0.8757, 0.6383, 0.0344], ["Si", 0.0492, 0.2444, 0.9987], ["Ge", 0.2861, 0.9526, 0.9987], ["Si", 0.9717, 0.7696, 0.9935], ["Ge", 0.263, 0.5043, 0.0077], ["Si", 0.5202, 0.2498, 0.0002], ["Ge", 0.7386, 0.04, 0.9956], ["Si", 0.5368, 0.7858, 0.9924], ["Ge", 0.6994, 0.5444, 0.0065], ["Nb", 0.7372, 0.8536, 0.9276], ["O", 0.8547, 0.8404, 0.4691], ["Nb", 0.7489, 0.4225, 0.922], ["O", 0.1721, 0.045, 0.8949], ["Nb", 0.5142, 0.9177, 0.4915], ["O", 0.088, 0.7809, 0.9039], ["O", 0.6025, 0.2598, 0.7666], ["O", 0.5669, 0.2278, 0.4239], ["O", 0.2925, 0.8138, 0.7912], ["O", 0.7844, 0.0537, 0.4385], ["O", 0.7602, 0.0837, 0.5503], ["Nb", 0.9571, 0.8127, 0.8768], ["O", 0.2443, 0.5102, 0.4426], ["Nb", 0.5221, 0.4199, 0.5892], ["O", 0.1451, 0.5289, 0.9], ["O", 0.1256, 0.625, 0.3709], ["O", 0.4856, 0.042, 0.4609], ["O", 0.9616, 0.1688, 0.8779], ["Nb", 0.7359, 0.7391, 0.4498], ["O", 0.3008, 0.7514, 0.9278], ["O", 0.8563, 0.4805, 0.892], ["Nb", 0.5485, 0.0441, 0.8708], ["O", 0.3477, 0.8477, 0.4734], ["O", 0.8884, 0.8602, 0.5444], ["O", 0.9803, 0.9927, 0.3979], ["O", 0.3698, 0.4179, 0.587], ["Nb", 0.7121, 0.2948, 0.7311], ["O", 0.4742, 0.326, 0.9665], ["O", 0.491, 0.0342, 0.5312], ["O", 0.1878, 0.2613, 0.8597], ["O", 0.4489, 0.6387, 0.8518], ["O", 0.6086, 0.7954, 0.9566], ["O", 0.8309, 0.7328, 0.9077], ["O", 0.2581, 0.053, 0.4352], ["O", 0.4038, 0.1071, 0.7702], ["O", 0.6763, 0.4464, 0.7082], ["O", 0.4475, 0.0276, 0.392], ["O", 0.1365, 0.1273, 0.367], ["O", 0.3711, 0.2852, 0.4589], ["Nb", 0.9423, 0.9655, 0.4465], ["O", 0.4935, 0.7685, 0.5233], ["O", 0.6556, 0.2077, 0.4924], ["O", 0.6954, 0.4741, 0.3892], ["O", 0.707, 0.645, 0.4955], ["Ti", 0.2783, 0.9074, 0.9041], ["O", 0.7435, 0.019, 0.9496], ["O", 0.7396, 0.5101, 0.963], ["O", 0.8281, 0.3433, 0.8299], ["O", 0.5109, 0.1419, 0.8327], ["O", 0.6426, 0.1095, 0.3633], ["O", 0.4279, 0.3978, 0.6972], ["O", 0.4934, 0.189, 0.9004], ["Nb", 0.1348, 0.125, 0.942], ["O", 0.0926, 0.3997, 0.7724], ["O", 0.7906, 0.2659, 0.9314], ["O", 0.3747, 0.8769, 0.7337], ["O", 0.2865, 0.8283, 0.862], ["Nb", 0.4125, 0.3097, 0.9197], ["O", 0.9733, 0.4554, 0.3918], ["O", 0.8087, 0.3429, 0.4561], ["O", 0.2658, 0.2455, 0.9301], ["O", 0.7065, 0.1851, 0.7006], ["O", 0.8144, 0.5874, 0.439], ["Nb", 0.5585, 0.6223, 0.5138], ["Nb", 0.1052, 0.0935, 0.8456], ["Nb", 0.1751, 0.6489, 0.9335], ["O", 0.3698, 0.4267, 0.8853], ["O", 0.0287, 0.4408, 0.8422], ["O", 0.8874, 0.5147, 0.7929], ["Nb", 0.6172, 0.1447, 0.5357], ["O", 0.1457, 0.1309, 0.9941], ["O", 0.2759, 0.8017, 0.397], ["Ti", 0.4737, 0.2308, 0.793], ["O", 0.24, 0.9805, 0.9541], ["O", 0.5769, 0.2686, 0.5682], ["O", 0.591, 0.6579, 0.3679], ["O", 0.9812, 0.0704, 0.9403], ["O", 0.4955, 0.7088, 0.7848], ["O", 0.8627, 0.9455, 0.8965], ["O", 0.8641, 0.2849, 0.7549], ["O", 0.5919, 0.4256, 0.9024], ["Nb", 0.9425, 0.3298, 0.7956], ["Nb", 0.2444, 0.4594, 0.7765], ["O", 0.4163, 0.9788, 0.8997], ["O", 0.4685, 0.5298, 0.482], ["Ti", 0.838, 0.9645, 0.5197], ["Nb", 0.3849, 0.4491, 0.4446], ["Nb", 0.8469, 0.1197, 0.9067], ["O", 0.4876, 0.648, 0.7076], ["O", 0.3965, 0.8282, 0.9916], ["Nb", 0.4009, 0.7858, 0.8288], ["O", 0.759, 0.7873, 0.4031], ["O", 0.9246, 0.6846, 0.8462], ["Nb", 0.8521, 0.526, 0.8383], ["O", 0.5529, 0.6398, 0.0033], ["O", 0.2555, 0.5042, 0.8231], ["O", 0.4682, 0.4862, 0.4023], ["O", 0.5742, 0.5367, 0.5559], ["O", 0.1625, 0.0239, 0.7453], ["O", 0.6343, 0.8981, 0.8929], ["O", 0.0483, 0.2832, 0.9586], ["Nb", 0.4039, 0.72, 0.7463], ["O", 0.0882, 0.8648, 0.45], ["O", 0.579, 0.7887, 0.4558], ["O", 0.6763, 0.9408, 0.5017], ["Nb", 0.1783, 0.4252, 0.8614], ["Nb", 0.7125, 0.2017, 0.4443], ["O", 0.7924, 0.264, 0.3974], ["Nb", 0.5353, 0.4984, 0.6851], ["Nb", 0.5253, 0.4901, 0.8569], ["O", 0.3262, 0.2551, 0.3927], ["Nb", 0.8277, 0.4398, 0.4163], ["O", 0.2498, 0.5318, 0.9636], ["O", 0.6248, 0.1564, 0.9908], ["O", 0.6827, 0.5489, 0.8451], ["O", 0.224, 0.0414, 0.8167], ["O", 0.5588, 0.4751, 0.6353], ["O", 0.2803, 0.5968, 0.7493], ["Nb", 0.2852, 0.9842, 0.7688], ["O", 0.5003, 0.3836, 0.8239], ["O", 0.8645, 0.8361, 0.9742], ["O", 0.7038, 0.1129, 0.8786], ["O", 0.9601, 0.0463, 0.4865], ["Nb", 0.2485, 0.8857, 0.438], ["O", 0.3498, 0.3365, 0.7742], ["O", 0.0632, 0.6918, 0.9689], ["O", 0.0213, 0.9397, 0.8478], ["Nb", 0.3997, 0.1525, 0.4269], ["O", 0.0223, 0.1893, 0.8114], ["O", 0.5036, 0.9096, 0.8361]]}, "structure_after_r2scan": {"lattice_angstrom": [[11.106, 0.0, 0.0], [0.0, 11.106, 0.0], [0.0, 0.0, 38.856]], "sites_fractional": [["Si", 0.0275, 0.0281, 0.3574], ["Ge", 0.2416, 0.2355, 0.3539], ["Si", 0.024, 0.5164, 0.3567], ["Ge", 0.2318, 0.7229, 0.355], ["Si", 0.5122, 0.0292, 0.3537], ["Ge", 0.7326, 0.2241, 0.3514], ["Si", 0.5537, 0.5159, 0.3686], ["Ge", 0.7288, 0.7472, 0.3608], ["Si", 0.1256, 0.3795, 0.3212], ["Ge", 0.3787, 0.1285, 0.3168], ["Si", 0.1198, 0.8735, 0.3235], ["Ge", 0.3935, 0.6105, 0.3264], ["Si", 0.6167, 0.3792, 0.3231], ["Ge", 0.8861, 0.1211, 0.3198], ["Si", 0.6133, 0.8758, 0.3229], ["Ge", 0.8754, 0.6264, 0.3249], ["Si", 0.0053, 0.2527, 0.2854], ["Ge", 0.2441, 0.9961, 0.2856], ["Si", 0.9983, 0.7506, 0.2869], ["Ge", 0.2541, 0.5047, 0.2866], ["Si", 0.5043, 0.2563, 0.2844], ["Ge", 0.7457, 0.9964, 0.2864], ["Si", 0.4979, 0.745, 0.287], ["Ge", 0.7467, 0.5006, 0.2871], ["Si", 0.1223, 0.125, 0.2501], ["Ge", 0.3778, 0.375, 0.2501], ["Si", 0.1223, 0.625, 0.2501], ["Ge", 0.3778, 0.875, 0.2501], ["Si", 0.6223, 0.125, 0.2501], ["Ge", 0.8778, 0.375, 0.2501], ["Si", 0.6223, 0.625, 0.2501], ["Ge", 0.8778, 0.875, 0.2501], ["Si", 0.0027, 0.0, 0.2144], ["Ge", 0.2472, 0.25, 0.2144], ["Si", 0.0027, 0.5, 0.2144], ["Ge", 0.2472, 0.75, 0.2144], ["Si", 0.5027, 0.0, 0.2144], ["Ge", 0.7472, 0.25, 0.2144], ["Si", 0.5027, 0.5, 0.2144], ["Ge", 0.7472, 0.75, 0.2144], ["Si", 0.1223, 0.375, 0.1786], ["Ge", 0.3778, 0.125, 0.1786], ["Si", 0.1223, 0.875, 0.1786], ["Ge", 0.3778, 0.625, 0.1786], ["Si", 0.6223, 0.375, 0.1786], ["Ge", 0.8778, 0.125, 0.1786], ["Si", 0.6223, 0.875, 0.1786], ["Ge", 0.8778, 0.625, 0.1786], ["Si", 0.0027, 0.25, 0.1429], ["Ge", 0.2472, 0.0, 0.1429], ["Si", 0.0027, 0.75, 0.1429], ["Ge", 0.2472, 0.5, 0.1429], ["Si", 0.5027, 0.25, 0.1429], ["Ge", 0.7472, 0.0, 0.1429], ["Si", 0.5027, 0.75, 0.1429], ["Ge", 0.7472, 0.5, 0.1429], ["Si", 0.1223, 0.125, 0.1072], ["Ge", 0.3778, 0.375, 0.1072], ["Si", 0.1223, 0.625, 0.1072], ["Ge", 0.3778, 0.875, 0.1072], ["Si", 0.6223, 0.125, 0.1072], ["Ge", 0.8778, 0.375, 0.1072], ["Si", 0.6223, 0.625, 0.1072], ["Ge", 0.8778, 0.875, 0.1072], ["Si", 0.0043, 0.0011, 0.0683], ["Ge", 0.2533, 0.2416, 0.0708], ["Si", 0.0001, 0.5012, 0.0713], ["Ge", 0.2368, 0.7488, 0.0711], ["Si", 0.5055, 0.0002, 0.0709], ["Ge", 0.7532, 0.2468, 0.0703], ["Si", 0.5005, 0.5, 0.0737], ["Ge", 0.749, 0.7522, 0.0714], ["Si", 0.1289, 0.3773, 0.0373], ["Ge", 0.3809, 0.1146, 0.0321], ["Si", 0.114, 0.8641, 0.031], ["Ge", 0.4019, 0.6499, 0.0397], ["Si", 0.6155, 0.372, 0.039], ["Ge", 0.8899, 0.1357, 0.0301], ["Si", 0.6314, 0.882, 0.035], ["Ge", 0.8746, 0.6253, 0.035], ["Si", 0.0514, 0.2373, 0.9983], ["Ge", 0.2898, 0.9417, 0.9992], ["Si", 0.973, 0.7486, 0.994], ["Ge", 0.2721, 0.5103, 0.0118], ["Si", 0.5213, 0.2384, 0.0011], ["Ge", 0.7336, 0.0295, 0.9965], ["Si", 0.5308, 0.7611, 0.9954], ["Ge", 0.7082, 0.5246, 0.0053], ["Nb", 0.7384, 0.829, 0.9316], ["O", 0.8129, 0.8106, 0.4705], ["Nb", 0.7529, 0.3952, 0.9218], ["O", 0.1691, 0.0136, 0.8947], ["Nb", 0.4737, 0.8814, 0.4927], ["O", 0.0703, 0.728, 0.9023], ["O", 0.6024, 0.2049, 0.7659], ["O", 0.5437, 0.2128, 0.4236], ["O", 0.2906, 0.7733, 0.794], ["O", 0.7511, 0.032, 0.4332], ["O", 0.7562, 0.055, 0.5442], ["Nb", 0.943, 0.7749, 0.877], ["O", 0.2178, 0.4691, 0.432], ["Nb", 0.5006, 0.3639, 0.5836], ["O", 0.1587, 0.4913, 0.9018], ["O", 0.1193, 0.6167, 0.3699], ["O", 0.4532, 0.0107, 0.4596], ["O", 0.9641, 0.1352, 0.878], ["Nb", 0.7059, 0.7139, 0.4471], ["O", 0.2849, 0.7325, 0.9305], ["O", 0.8588, 0.4497, 0.8906], ["Nb", 0.5528, 0.0103, 0.8727], ["O", 0.3061, 0.8302, 0.4744], ["O", 0.8795, 0.8341, 0.5385], ["O", 0.9639, 0.9921, 0.394], ["O", 0.3491, 0.3493, 0.5834], ["Nb", 0.7092, 0.2338, 0.7294], ["O", 0.4703, 0.3101, 0.9669], ["O", 0.4554, 0.9924, 0.5294], ["O", 0.1865, 0.225, 0.8585], ["O", 0.4517, 0.5991, 0.8505], ["O", 0.6088, 0.7873, 0.9594], ["O", 0.8165, 0.7029, 0.9071], ["O", 0.2293, 0.0228, 0.4312], ["O", 0.403, 0.0587, 0.7709], ["O", 0.6541, 0.3691, 0.7018], ["O", 0.4329, 0.0214, 0.3887], ["O", 0.1311, 0.1249, 0.3663], ["O", 0.345, 0.2477, 0.4582], ["Nb", 0.8963, 0.9255, 0.4352], ["O", 0.4623, 0.7218, 0.5166], ["O", 0.6367, 0.1732, 0.4893], ["O", 0.6809, 0.4525, 0.387], ["O", 0.6658, 0.6011, 0.4871], ["Ti", 0.2777, 0.8861, 0.9066], ["O", 0.7473, 0.0001, 0.9506], ["O", 0.7584, 0.4807, 0.9625], ["O", 0.83, 0.3032, 0.8291], ["O", 0.5106, 0.1041, 0.8333], ["O", 0.6322, 0.1055, 0.3623], ["O", 0.4009, 0.3582, 0.6915], ["O", 0.5049, 0.1559, 0.9032], ["Nb", 0.1347, 0.1104, 0.9426], ["O", 0.0937, 0.3558, 0.7724], ["O", 0.7963, 0.2394, 0.931], ["O", 0.3694, 0.8276, 0.7342], ["O", 0.2899, 0.7949, 0.8651], ["Nb", 0.4215, 0.2806, 0.9199], ["O", 0.9613, 0.4429, 0.3889], ["O", 0.782, 0.3305, 0.4539], ["O", 0.2701, 0.2215, 0.9274], ["O", 0.7129, 0.11, 0.7037], ["O", 0.7998, 0.5755, 0.4329], ["Nb", 0.5188, 0.569, 0.506], ["Nb", 0.1008, 0.0527, 0.846], ["Nb", 0.1714, 0.6159, 0.9353], ["O", 0.3759, 0.3877, 0.8829], ["O", 0.0307, 0.4095, 0.8438], ["O", 0.8946, 0.4733, 0.7923], ["Nb", 0.6053, 0.0931, 0.53], ["O", 0.1446, 0.1211, 0.9944], ["O", 0.27, 0.7848, 0.3972], ["Ti", 0.4734, 0.1841, 0.7932], ["O", 0.2413, 0.9708, 0.9545], ["O", 0.561, 0.2157, 0.5635], ["O", 0.6039, 0.6552, 0.3753], ["O", 0.9831, 0.0513, 0.9415], ["O", 0.4982, 0.6704, 0.7832], ["O", 0.8661, 0.9153, 0.8993], ["O", 0.8598, 0.2448, 0.7539], ["O", 0.5942, 0.3946, 0.9019], ["Nb", 0.9403, 0.2881, 0.7945], ["Nb", 0.2458, 0.414, 0.7766], ["O", 0.4155, 0.9536, 0.8999], ["O", 0.4344, 0.4869, 0.4727], ["Ti", 0.8203, 0.9306, 0.5126], ["Nb", 0.3542, 0.3999, 0.4318], ["Nb", 0.8473, 0.0901, 0.9071], ["O", 0.491, 0.5936, 0.7061], ["O", 0.4039, 0.8347, 0.986], ["Nb", 0.3987, 0.7503, 0.8312], ["O", 0.776, 0.8, 0.4048], ["O", 0.9087, 0.654, 0.8438], ["Nb", 0.8562, 0.49, 0.8375], ["O", 0.5785, 0.6152, 0.9963], ["O", 0.2577, 0.4614, 0.8227], ["O", 0.453, 0.4777, 0.3972], ["O", 0.5335, 0.4808, 0.5477], ["O", 0.1589, 0.9744, 0.7466], ["O", 0.6358, 0.8752, 0.8947], ["O", 0.0527, 0.2693, 0.9574], ["Nb", 0.4102, 0.6716, 0.7447], ["O", 0.0464, 0.8271, 0.4396], ["O", 0.5545, 0.777, 0.4525], ["O", 0.6414, 0.9244, 0.5026], ["Nb", 0.1811, 0.3873, 0.8623], ["Nb", 0.6926, 0.1866, 0.4404], ["O", 0.7829, 0.2461, 0.3956], ["Nb", 0.5206, 0.4449, 0.6802], ["Nb", 0.5276, 0.4499, 0.8551], ["O", 0.3144, 0.259, 0.3949], ["Nb", 0.8139, 0.4228, 0.4135], ["O", 0.2581, 0.5145, 0.9665], ["O", 0.6261, 0.1484, 0.9889], ["O", 0.6856, 0.5051, 0.8428], ["O", 0.2205, 0.9999, 0.8172], ["O", 0.5374, 0.4221, 0.63], ["O", 0.2855, 0.5512, 0.7499], ["Nb", 0.2831, 0.937, 0.7699], ["O", 0.5038, 0.344, 0.8217], ["O", 0.8675, 0.8088, 0.9719], ["O", 0.7087, 0.0846, 0.8778], ["O", 0.9301, 0.002, 0.4757], ["Nb", 0.2108, 0.8575, 0.4364], ["O", 0.3495, 0.2896, 0.7739], ["O", 0.0599, 0.6608, 0.9704], ["O", 0.0135, 0.9048, 0.8484], ["Nb", 0.3782, 0.1168, 0.4285], ["O", 0.02, 0.1488, 0.811], ["O", 0.5044, 0.8721, 0.8379]]}, "definitions": "The barrier for holes is the channel's valence edge less the insulator's, and that for electrons is the insulator's conduction edge less the channel's. By our own rule, the glass's valence edge passes over one filled level for every 20 anions, which in oxides usually puts it 0.2 to 0.7 eV under the highest, and with nitrogen can put it further. Its conduction edge passes over up to as many empty levels that are spread over fewer than ten atoms.", "run_times": ["r²SCAN and HSE06 on the channel's crystal in our DFT code (8 atoms): 40 s on 16 vCPUs (AMD EPYC).", "melt, quench and vibrations of the glass with PET-MAD, 6 runs (100 atoms): 1,045 to 1,788 s each on 4 vCPUs (Intel Xeon).", "r²SCAN relaxation of the glass in our DFT code, 6 runs (100 atoms): 202 to 709 s each on 16 vCPUs (AMD EPYC, Intel Xeon).", "levels of the glass in our DFT code, once with HSE06 and twice with dielectric-dependent PBE0, 6 runs (100 atoms): 362 to 829 s each on 16 vCPUs (AMD EPYC, Intel Xeon).", "melt and quench of the insulator on the channel with PET-MAD, 10 runs (218 atoms): 491 to 1,138 s each on 16 vCPUs (AMD EPYC, Intel Xeon).", "r²SCAN relaxation of the stack in our DFT code, 10 runs (218 atoms): 275 to 552 s each on 16 vCPUs (AMD EPYC, Intel Xeon)."]}